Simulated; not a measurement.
{"formula": "ZrTiO4", "space_group": "P2/c", "property": "point defect", "of": {"defect": "Al on Ti's site"}, "method": {"name": "HSE06 supercell at one k-point, with the atoms held where r²SCAN left them after a search in PBEsol, and corrected for its size", "program": "VASP 6.6.1, with our DFT code for the band gap and the permittivities, and pydefect 0.10.1 for the correction"}, "notes": ["Charges from +1 to −1 were calculated, in a supercell of 96 atoms whose images lie 10.4 Å apart. There, at one mean-value k-point, away from Γ, VASP relaxed nine defect structures with PBEsol, and then, with r²SCAN, the best at each charge that the defect held. A relaxation stops, often at its first step in the second functional, once it is predicted to gain under 4 meV more in the first or 8 meV in the second, and that gain is counted. One that runs out of steps may have up to 50 meV left. The size correction (after Kumagai and Oba) uses a static permittivity of 20 to 43 by axis.", "This Al has no valence electron left to give once the defect's charge is −1, so at +1 the further holes are on the host's atoms. Only the nearest neighbours are listed, so longer bonds may be left out.", "In such a compound of Ti, HSE06's gap may be too wide as well as too narrow, and the levels' depths err with it.", "The remaining notes are on the crystal's structure and ground state.", "In a wide-gap oxide of Ti, V, Nb, Ta, Mo or W, the gap in r²SCAN is typically 0 to 15% below the measured edge of absorption, by our tests."], "caution": "Some of these results are doubtful; see the notes after them.", "structure": {"cell": {"a": 4.901, "b": 5.186, "c": 5.047, "beta": 97.34}, "sites": [["Zr", "2e", 0, 0.237, 0.25], ["Ti", "2f", 0.5, 0.6948, 0.25], ["O", "4g", 0.239, 0.0776, 0.5915], ["O", "4g", 0.2558, 0.4355, 0.9941]], "relaxed_in": "r²SCAN", "starting_structure": "a calculated one from the Alexandria database"}, "values": {"host_band_gap_eV": 4.74, "stable_charges": [1, -1], "further_charges_may_be_stable": true, "transition_levels": [{"charges": "+1/-1", "above_valence_band_eV": 1.05, "below_conduction_band_eV": 3.7}]}, "ground_state": {"method": "r²SCAN", "program": "our DFT code", "energy_above_hull_meV_per_atom": 5, "magnetic_order": "none"}, "notes_on_the_results": {"notes": ["VASP then ran HSE06 on three of the defect's structures and on the perfect cell, with the atoms held. Those are the states that were stable in r²SCAN or might become so, and the hybrid hasn't tested any other charge. The valence-band top is the perfect cell's highest level, moved by r²SCAN's step from its k-point to the true top, and the gap of 4.7 eV is HSE06's by our DFT code.", "As the Fermi level rises through the gap, the defect's charge goes from +1 to −1. (+1/−1) lies 1.05 eV above the valence-band top and 3.70 eV below the conduction-band bottom. It takes more than one electron at once, but there the charge 0 lies 0.09 eV higher, so near that a negative U isn't shown.", "Counting from the valence-band top, the study from r²SCAN's energies, in the same gap, has (+1/0) at 0.87 eV; (0/−1) at 1.00 eV.", "At a charge of −1, it has 6 O at 1.84 to 2.07 Å, where Ti had 6 O at 1.85 to 2.12 Å. At a charge of +1, it has 6 O at 1.78 to 2.16 Å, where Ti had 6 O at 1.85 to 2.12 Å, and lies 0.3 Å off the site, and one O atom has moved 0.8 Å off its site, and two O have formed a bond of 1.53 Å.", "At a charge of +1, HSE06 leaves a force of 0.9 eV/Å, net of any in the perfect cell, on an atom, so that state might gain up to some tenths of an eV by relaxing."], "on_the_method": {"known_error": "Only two deep acceptors' levels were checked, which were 0.06 and 0.13 eV deeper than measured."}}, "run_times": {"this_property": ["Our DFT code, r²SCAN single point (12 atoms, 90 k-points): 8 s on 4 vCPUs (AMD EPYC).", "Our DFT code, HSE06 single point with band energies (12 atoms, 40 k-points, bands at 6 k-points): 50 s on 16 vCPUs (AMD EPYC).", "Our DFT code, r²SCAN single point with band energies (12 atoms, 160 k-points, bands at 4 k-points): 12 s on 4 vCPUs (AMD EPYC).", "Our DFT code, r²SCAN DFPT Γ-point phonons, permittivity and Born charges with their ground state (12 atoms, 90 k-points, further k-points of its own for the field's response): 20 s on 16 vCPUs (AMD EPYC).", "pydefect, finite-size charge corrections, 10 runs: 3 s each on 4 vCPUs, summing to 30 s.", "Its runs, timed or not, include those on the perfect crystal, and the semilocal search for the defect's structures."]}}